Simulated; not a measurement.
{"formula": "As3Se2", "space_group": "R-3m", "property": "orbital make-up of the electronic states", "method": {"name": "r²SCAN+rVV10, with Löwdin's projections of the states", "program": "our DFT code", "known_error": "In our tests on 61 crystals, our DFT code and VASP agreed within 0.05 eV on a centre and 1 point on a share nine times in ten, but another choice of orbitals often changes a share by 10 to 60% of itself, and typically moves a centre by 0.1 eV, or by 0.3 for an early metal's d and 0.7 for a metal's p."}, "notes": ["Our DFT code projects the states on free atoms' orbitals, made orthogonal by Löwdin's method, and our own script averages over energy, so counts and shares are approximate.", "A shell's centre is the mean energy of the middle 80% of its filled states, over all its element's atoms, and its marks are the means around their 10% and 90% points. Its count includes its share of the bonds, so a formally empty shell has one too.", "Energies are from the Fermi level, and states are counted down to −17 eV. A shell may have gaps between its marks, so its centre is a mean and needn't be a level. Weight in a distant band can pull a mark far out, and the centre too.", "Densities of states are of both spins, and are converged to about 5%, except beside narrow peaks and in dips. Those at the Fermi level are averaged over about 0.1 eV, so beside a steep edge they take in its tail.", "The rest of the states lies in shells that aren't named, such as most elements' outer s, or in no orbital, as between the atoms.", "These states are calculated without spin–orbit coupling, which would split Se 4p."], "structure": {"cell": {"a": 3.667, "c": 28.909}, "sites": [["As", "3a", 0, 0, 0], ["As", "6c", 0, 0, 0.1896], ["Se", "6c", 0, 0, 0.3881]], "relaxed_in": "r²SCAN+rVV10", "starting_structure": "a calculated one from the Alexandria database"}, "values": {"filled_shells": {"As 4s": {"electrons_per_atom": 1.8, "centre_eV": -10.55, "lower_mark_eV": -14.2, "upper_mark_eV": -3.5}, "As 4p": {"electrons_per_atom": 3.0, "centre_eV": null, "lower_mark_eV": null, "upper_mark_eV": -1.3}, "Se 4p": {"electrons_per_atom": 4.3, "centre_eV": -2.73, "lower_mark_eV": -6.6, "upper_mark_eV": -0.6}}, "states_at_the_fermi_level_per_eV_per_atom": 0.41, "mean_states_per_eV_per_atom_in_ranges_from_the_fermi_level": {"−1.5 to 0 eV": 0.56, "−0.3 to 0 eV": 0.53, "0 to 0.3 eV": 0.35, "0 to 1.5 eV": 0.14}, "shares_at_the_fermi_level_percent": {"Se 4p": 57, "As 4p": 25, "As 4s": 15, "the rest": 3}, "states_at_the_fermi_level_per_eV_per_atom_of_its_element": {"As 4s": 0.1, "As 4p": 0.17, "Se 4p": 0.58}}, "ground_state": {"method": "r²SCAN+rVV10", "program": "our DFT code", "energy_above_hull_meV_per_atom": 70, "magnetic_order": "none"}, "notes_on_the_results": {"notes": ["Part of As 4p lies far down, among the s bands, which pull its lower mark down to −10.3 eV, and can pull its centre too, which comes out at −3.95 eV, so neither is given as a value.", "Within 1.5 eV of the Fermi level the density of states, per eV and atom and averaged over about 0.1 eV, is highest (0.71) at the lower end of that range. Within 1.5 eV of the Fermi level it is lowest (0.014) at +1.25 eV."]}, "run_times": {"this_property": ["Our DFT code, r²SCAN+rVV10 single point with density of states (5 atoms, 11×11×11 k-mesh, 21×21×21 k-mesh for the density of states): 28 s on 16 vCPUs (AMD EPYC)."]}}